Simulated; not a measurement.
{"material": "amorphous Ta₂O₅ on Ga₂AsSb", "family": "amorphous insulators on silicon, germanium and other cubic channels", "design": {"channel": "Ga2AsSb", "host": "Ta", "guest": null, "share": 0.2, "nitrogen": 0}, "what": "one periodic stack of amorphous Ta₂O₅ and Ga₂AsSb(001), with two interfaces", "formula": "Ga48Ta38As20O107Sb20", "method": "A stack is periodic, with two abrupt interfaces on Ga₂AsSb(001), and has no native oxide, interlayer, hydrogen or fixed charge. Both of the channel's faces end in Ga. The insulator has just enough extra anions to take the electrons of the faces' cut bonds. The channel is an unstrained, ordered cell of eight atoms, and not a random alloy. The insulator was melted and quenched between the faces by the learned potential PET-MAD, with every mass set to 25 u, under restraints that keep the channel whole, its back bonds free of anions, the anions apart and the film unpolarised. Then r²SCAN relaxed it for up to about eight steps at one k-point, with the channel's inner planes held, and lined up the two sides by the potentials at their atoms. The insulator's edges are medians over 6 cells of the glass alone, which PET-MAD quenched and r²SCAN relaxed. They are from PBE0 with 1/ε∞ of exact exchange, in one snapshot of PET-MAD's zero-point and 300 K vibrations. The channel's edges are HSE06's at r²SCAN's lattice, with the valence edge raised as spin–orbit coupling raises r²SCAN's. The code is our DFT code, but for the channel's lattice and spin–orbit shift and the glass's ε∞, which are VASP's.", "check_against_measurements": {"summary": "This method failed its check, against internal photoemission from one group on 12 channels and photoemission from seven groups on silicon. Between channels, a change in the insulator's conduction edge over the channel's valence edge was 0.68 eV off (root mean square), where 0.5 was allowed and predicting no change gives 0.70. A change of insulator was 0.69 eV off for electrons, against 0.64, and 0.87 for holes, against 0.92. Without silica, both were about twice as far off as predicting no change. Against internal photoemission, the conduction edges of insulators other than silica lay 0.5 eV too low on silicon, on average, and 0.5 eV too high on germanium. Barriers for holes were 0.7 eV too high on average, and Al₂O₃'s and HfO₂'s on silicon 0.9 to 2.3 eV too high. Nine of the alloy channels weren't compared, SiGe among them. The channel's gap, which the barrier for electrons subtracts, is unchecked, as are the density, the permittivity and the bonds.", "properties": {}}, "caveats": ["The potential feels no long-range field, and it sets where the ions near the interface end up, and so the interface's dipole. Melting eight pairs again in r²SCAN moved their mean barriers by up to 0.7 eV, and the standard errors leave that out.", "A stack has a gap if r²SCAN gives it over 0.3 eV at its one k-point. The others are averaged in, and the mean is unsound if they are the majority.", "By our own rule, a cell is partly crystallised if its cations' strongest Bragg peak is over half a perfect crystal's. Glassy ones have 0.15 to 0.4 of it, and some lie between.", "The hybrid's gaps of these glasses can miss those of real films by about 2 eV either way. Silica's is 9.9 eV against a measured 8.9 (Afanas'ev and Stesmans, 2000)."], "this_stack": {"electron_barrier_ev": 1.39, "hole_barrier_ev": 3.884, "r2scan_gap_at_one_k_point_ev": 1.259}, "mean_of_all_stacks": {"electron_barrier_ev": 1.516, "hole_barrier_ev": 3.758, "percent_with_a_gap": 100.0}, "partly_crystallised": false, "strongest_bragg_peak_of_the_cations": 0.222, "mean_atom_of_the_channel_faces": {"bonds_to_insulator_anions": 2.25, "bonds_to_insulator_cations": 0.062, "bonds_along_the_face": 0.0, "share_with_under_four_bonds": 0.0}, "largest_force_left_ev_angstrom": 0.087, "quench_ps": 13.8, "structure_from_learned_potential": {"lattice_angstrom": [[11.814, 0.0, 0.0], [0.0, 11.814, 0.0], [0.0, 0.0, 31.687]], "sites_fractional": [["Ga", 0.9676, 0.9463, 0.4669], ["Ga", 0.2299, 0.2852, 0.4633], ["Ga", 0.0207, 0.5866, 0.4879], ["Ga", 0.2361, 0.7537, 0.4637], ["Ga", 0.5215, 0.0144, 0.4598], ["Ga", 0.7551, 0.2289, 0.4704], ["Ga", 0.5319, 0.5185, 0.454], ["Ga", 0.7411, 0.7495, 0.4686], ["As", 0.1065, 0.3881, 0.4163], ["Sb", 0.3633, 0.1339, 0.4231], ["As", 0.1181, 0.8714, 0.4182], ["Sb", 0.3665, 0.6215, 0.4172], ["As", 0.6394, 0.3667, 0.4208], ["Sb", 0.874, 0.1069, 0.4178], ["As", 0.624, 0.8703, 0.4194], ["Sb", 0.8803, 0.622, 0.4241], ["Ga", 0.01, 0.246, 0.3737], ["Ga", 0.237, 0.0017, 0.3741], ["Ga", 0.0062, 0.7452, 0.373], ["Ga", 0.2335, 0.4925, 0.3713], ["Ga", 0.5084, 0.2494, 0.3747], ["Ga", 0.736, 0.9964, 0.3715], ["Ga", 0.5046, 0.7461, 0.373], ["Ga", 0.7463, 0.4985, 0.3742], ["As", 0.125, 0.125, 0.3262], ["Sb", 0.375, 0.375, 0.3262], ["As", 0.125, 0.625, 0.3262], ["Sb", 0.375, 0.875, 0.3262], ["As", 0.625, 0.125, 0.3262], ["Sb", 0.875, 0.375, 0.3262], ["As", 0.625, 0.625, 0.3262], ["Sb", 0.875, 0.875, 0.3262], ["Ga", 0.0087, 0.0, 0.2796], ["Ga", 0.2413, 0.25, 0.2796], ["Ga", 0.0087, 0.5, 0.2796], ["Ga", 0.2413, 0.75, 0.2796], ["Ga", 0.5087, 0.0, 0.2796], ["Ga", 0.7413, 0.25, 0.2796], ["Ga", 0.5087, 0.5, 0.2796], ["Ga", 0.7413, 0.75, 0.2796], ["As", 0.125, 0.375, 0.233], ["Sb", 0.375, 0.125, 0.233], ["As", 0.125, 0.875, 0.233], ["Sb", 0.375, 0.625, 0.233], ["As", 0.625, 0.375, 0.233], ["Sb", 0.875, 0.125, 0.233], ["As", 0.625, 0.875, 0.233], ["Sb", 0.875, 0.625, 0.233], ["Ga", 0.0087, 0.25, 0.1864], ["Ga", 0.2413, 0.0, 0.1864], ["Ga", 0.0087, 0.75, 0.1864], ["Ga", 0.2413, 0.5, 0.1864], ["Ga", 0.5087, 0.25, 0.1864], ["Ga", 0.7413, 0.0, 0.1864], ["Ga", 0.5087, 0.75, 0.1864], ["Ga", 0.7413, 0.5, 0.1864], ["As", 0.125, 0.125, 0.1398], ["Sb", 0.375, 0.375, 0.1398], ["As", 0.125, 0.625, 0.1398], ["Sb", 0.375, 0.875, 0.1398], ["As", 0.625, 0.125, 0.1398], ["Sb", 0.875, 0.375, 0.1398], ["As", 0.625, 0.625, 0.1398], ["Sb", 0.875, 0.875, 0.1398], ["Ga", 0.0082, 0.0066, 0.0912], ["Ga", 0.2409, 0.242, 0.0927], ["Ga", 0.0176, 0.4997, 0.0946], ["Ga", 0.2432, 0.744, 0.0919], ["Ga", 0.5169, 0.9939, 0.0896], ["Ga", 0.7452, 0.2379, 0.0942], ["Ga", 0.4981, 0.5132, 0.0956], ["Ga", 0.7421, 0.7479, 0.0912], ["As", 0.1224, 0.3675, 0.0486], ["Sb", 0.3787, 0.122, 0.0424], ["As", 0.1329, 0.8798, 0.0478], ["Sb", 0.3776, 0.6287, 0.0414], ["As", 0.617, 0.3754, 0.0602], ["Sb", 0.8622, 0.1114, 0.0403], ["As", 0.6219, 0.8556, 0.0406], ["Sb", 0.9028, 0.6405, 0.0491], ["Ga", 0.9589, 0.2861, 0.0058], ["Ga", 0.2853, 0.951, 0.9987], ["Ga", 0.0081, 0.7908, 0.9943], ["Ga", 0.2639, 0.4661, 0.0017], ["Ga", 0.4896, 0.2945, 0.0077], ["Ga", 0.7636, 0.939, 0.9911], ["Ga", 0.5022, 0.7422, 0.977], ["Ga", 0.7635, 0.4842, 0.0277], ["O", 0.8282, 0.4101, 0.8301], ["Ta", 0.5107, 0.9916, 0.6529], ["Ta", 0.0283, 0.9767, 0.6903], ["Ta", 0.5696, 0.16, 0.5393], ["O", 0.1881, 0.9801, 0.7906], ["O", 0.6465, 0.668, 0.6044], ["O", 0.8426, 0.3864, 0.9898], ["Ta", 0.5249, 0.9294, 0.7687], ["Ta", 0.5935, 0.6213, 0.5434], ["O", 0.0366, 0.2783, 0.9545], ["O", 0.4894, 0.5866, 0.6689], ["O", 0.1801, 0.2445, 0.7864], ["O", 0.3917, 0.3425, 0.8022], ["O", 0.2809, 0.3529, 0.7242], ["Ta", 0.6898, 0.7425, 0.8868], ["Ta", 0.374, 0.2444, 0.6914], ["Ta", 0.8967, 0.484, 0.7012], ["O", 0.4147, 0.3692, 0.6548], ["O", 0.6307, 0.9685, 0.8118], ["Ta", 0.4055, 0.879, 0.5459], ["O", 0.552, 0.7559, 0.8593], ["O", 0.177, 0.6282, 0.7406], ["Ta", 0.668, 0.2832, 0.7377], ["O", 0.7151, 0.7381, 0.5316], ["O", 0.8661, 0.3999, 0.5681], ["O", 0.7836, 0.3237, 0.9063], ["O", 0.4254, 0.2268, 0.5249], ["O", 0.9397, 0.9403, 0.8311], ["Ta", 0.6447, 0.5793, 0.6519], ["Ta", 0.8667, 0.5579, 0.8157], ["O", 0.0659, 0.777, 0.7955], ["O", 0.6245, 0.7688, 0.9395], ["O", 0.0178, 0.8341, 0.5551], ["Ta", 0.4178, 0.6893, 0.8374], ["O", 0.4177, 0.0919, 0.9252], ["O", 0.4549, 0.8089, 0.7909], ["Ta", 0.067, 0.4038, 0.9229], ["O", 0.8114, 0.1335, 0.8528], ["O", 0.8151, 0.0275, 0.7715], ["O", 0.1814, 0.4795, 0.9512], ["O", 0.4678, 0.9428, 0.706], ["O", 0.0549, 0.4453, 0.5106], ["O", 0.266, 0.7202, 0.8177], ["O", 0.0158, 0.5836, 0.8332], ["Ta", 0.1458, 0.6364, 0.7986], ["O", 0.1323, 0.0366, 0.8686], ["O", 0.5113, 0.2487, 0.7217], ["Ta", 0.7871, 0.0612, 0.6121], ["O", 0.1541, 0.747, 0.6253], ["O", 0.5478, 0.3058, 0.5769], ["O", 0.2934, 0.4073, 0.5868], ["O", 0.6645, 0.4329, 0.6338], ["O", 0.709, 0.1415, 0.7125], ["Ta", 0.1411, 0.6861, 0.6858], ["O", 0.7031, 0.5521, 0.9805], ["Ta", 0.5748, 0.1182, 0.9298], ["O", 0.599, 0.4258, 0.9258], ["O", 0.7893, 0.3683, 0.7131], ["O", 0.1324, 0.7428, 0.9601], ["O", 0.367, 0.8328, 0.967], ["O", 0.4359, 0.1303, 0.6506], ["Ta", 0.0889, 0.9048, 0.8332], ["O", 0.9037, 0.1018, 0.575], ["O", 0.0648, 0.2723, 0.578], ["O", 0.1484, 0.6658, 0.4961], ["Ta", 0.7688, 0.469, 0.9367], ["O", 0.4562, 0.9075, 0.608], ["O", 0.2603, 0.9221, 0.5698], ["O", 0.7549, 0.5957, 0.9008], ["O", 0.3243, 0.6931, 0.8923], ["O", 0.2963, 0.1349, 0.7299], ["O", 0.706, 0.2393, 0.7905], ["Ta", 0.7716, 0.9916, 0.7158], ["O", 0.3308, 0.8458, 0.4959], ["O", 0.6754, 0.0086, 0.9488], ["O", 0.1111, 0.3423, 0.8705], ["O", 0.6259, 0.1222, 0.4824], ["O", 0.0047, 0.623, 0.6856], ["O", 0.867, 0.8456, 0.4942], ["Ta", 0.002, 0.1703, 0.5329], ["O", 0.6294, 0.0727, 0.5836], ["O", 0.6128, 0.1792, 0.8785], ["O", 0.6726, 0.9837, 0.6568], ["O", 0.9223, 0.623, 0.5331], ["Ta", 0.2517, 0.3453, 0.8383], ["O", 0.0657, 0.1079, 0.7187], ["O", 0.1256, 0.8468, 0.6992], ["O", 0.7615, 0.8792, 0.8739], ["O", 0.2179, 0.9733, 0.9442], ["O", 0.0371, 0.0308, 0.5087], ["O", 0.3385, 0.3802, 0.8863], ["O", 0.0937, 0.5081, 0.5878], ["Ta", 0.1266, 0.8719, 0.5935], ["O", 0.8882, 0.8647, 0.9718], ["Ta", 0.2397, 0.7987, 0.9223], ["Ta", 0.8596, 0.7826, 0.557], ["Ta", 0.144, 0.2683, 0.7194], ["Ta", 0.7191, 0.3508, 0.5835], ["O", 0.9098, 0.8981, 0.7161], ["Ta", 0.2788, 0.1064, 0.7883], ["Ta", 0.9406, 0.5343, 0.5867], ["O", 0.7654, 0.6719, 0.828], ["O", 0.7015, 0.2591, 0.5297], ["O", 0.8956, 0.5529, 0.7581], ["O", 0.6614, 0.8917, 0.7347], ["O", 0.4925, 0.4879, 0.511], ["O", 0.3021, 0.1664, 0.8476], ["O", 0.4645, 0.5313, 0.585], ["O", 0.7607, 0.5948, 0.6902], ["O", 0.1211, 0.8138, 0.8802], ["O", 0.0278, 0.3788, 0.7127], ["Ta", 0.2791, 0.0463, 0.893], ["O", 0.0748, 0.9805, 0.6312], ["O", 0.4468, 0.5933, 0.7899], ["Ta", 0.7321, 0.2823, 0.8529], ["O", 0.9013, 0.4743, 0.6419], ["O", 0.4295, 0.0501, 0.7867], ["O", 0.5983, 0.4276, 0.7589], ["O", 0.6078, 0.382, 0.8439], ["O", 0.9016, 0.2398, 0.4984], ["O", 0.4696, 0.5425, 0.863], ["O", 0.805, 0.9072, 0.5875], ["O", 0.474, 0.7382, 0.5485], ["Ta", 0.5052, 0.4483, 0.8058], ["Ta", 0.4186, 0.3837, 0.5468], ["O", 0.6809, 0.4944, 0.5533], ["O", 0.3295, 0.9129, 0.8741], ["O", 0.8785, 0.0443, 0.6632], ["O", 0.5873, 0.2279, 0.9697], ["O", 0.1474, 0.2356, 0.5102], ["O", 0.2149, 0.4883, 0.8158], ["O", 0.7566, 0.2235, 0.6174], ["O", 0.492, 0.9987, 0.5215], ["O", 0.4571, 0.6059, 0.949], ["Ta", 0.4541, 0.4713, 0.9215], ["Ta", 0.7856, 0.9942, 0.8295], ["O", 0.8866, 0.684, 0.6045], ["Ta", 0.3772, 0.5091, 0.6356], ["O", 0.3939, 0.3885, 0.9745], ["O", 0.9368, 0.4901, 0.9233], ["O", 0.6165, 0.6335, 0.4804], ["Ta", 0.1504, 0.3816, 0.5495], ["O", 0.2522, 0.5802, 0.66], ["O", 0.2059, 0.2336, 0.6674], ["O", 0.288, 0.3889, 0.5078]]}, "structure_after_r2scan": {"lattice_angstrom": [[11.814, 0.0, 0.0], [0.0, 11.814, 0.0], [0.0, 0.0, 31.687]], "sites_fractional": [["Ga", 0.9684, 0.9533, 0.4671], ["Ga", 0.2293, 0.2928, 0.4632], ["Ga", 0.0196, 0.5971, 0.4873], ["Ga", 0.237, 0.7588, 0.4631], ["Ga", 0.52, 0.0207, 0.4593], ["Ga", 0.7542, 0.2364, 0.4698], ["Ga", 0.5316, 0.5235, 0.4527], ["Ga", 0.7398, 0.7591, 0.4679], ["As", 0.1032, 0.3928, 0.4165], ["Sb", 0.3616, 0.1393, 0.4237], ["As", 0.1175, 0.8761, 0.4183], ["Sb", 0.3647, 0.6242, 0.4173], ["As", 0.639, 0.3714, 0.4208], ["Sb", 0.8729, 0.1112, 0.4181], ["As", 0.6211, 0.876, 0.4193], ["Sb", 0.8782, 0.6291, 0.4245], ["Ga", 0.0112, 0.2474, 0.3735], ["Ga", 0.2383, 0.0039, 0.3739], ["Ga", 0.0072, 0.7472, 0.3729], ["Ga", 0.2338, 0.4935, 0.3712], ["Ga", 0.5088, 0.2505, 0.3743], ["Ga", 0.7369, 0.9979, 0.3713], ["Ga", 0.5044, 0.7467, 0.3726], ["Ga", 0.7483, 0.5016, 0.374], ["As", 0.125, 0.125, 0.3262], ["Sb", 0.375, 0.375, 0.3262], ["As", 0.125, 0.625, 0.3262], ["Sb", 0.375, 0.875, 0.3262], ["As", 0.625, 0.125, 0.3262], ["Sb", 0.875, 0.375, 0.3262], ["As", 0.625, 0.625, 0.3262], ["Sb", 0.875, 0.875, 0.3262], ["Ga", 0.0087, 0.0, 0.2796], ["Ga", 0.2413, 0.25, 0.2796], ["Ga", 0.0087, 0.5, 0.2796], ["Ga", 0.2413, 0.75, 0.2796], ["Ga", 0.5087, 0.0, 0.2796], ["Ga", 0.7413, 0.25, 0.2796], ["Ga", 0.5087, 0.5, 0.2796], ["Ga", 0.7413, 0.75, 0.2796], ["As", 0.125, 0.375, 0.233], ["Sb", 0.375, 0.125, 0.233], ["As", 0.125, 0.875, 0.233], ["Sb", 0.375, 0.625, 0.233], ["As", 0.625, 0.375, 0.233], ["Sb", 0.875, 0.125, 0.233], ["As", 0.625, 0.875, 0.233], ["Sb", 0.875, 0.625, 0.233], ["Ga", 0.0087, 0.25, 0.1864], ["Ga", 0.2413, 0.0, 0.1864], ["Ga", 0.0087, 0.75, 0.1864], ["Ga", 0.2413, 0.5, 0.1864], ["Ga", 0.5087, 0.25, 0.1864], ["Ga", 0.7413, 0.0, 0.1864], ["Ga", 0.5087, 0.75, 0.1864], ["Ga", 0.7413, 0.5, 0.1864], ["As", 0.125, 0.125, 0.1398], ["Sb", 0.375, 0.375, 0.1398], ["As", 0.125, 0.625, 0.1398], ["Sb", 0.375, 0.875, 0.1398], ["As", 0.625, 0.125, 0.1398], ["Sb", 0.875, 0.375, 0.1398], ["As", 0.625, 0.625, 0.1398], ["Sb", 0.875, 0.875, 0.1398], ["Ga", 0.0063, 0.009, 0.0913], ["Ga", 0.2398, 0.2428, 0.0928], ["Ga", 0.0162, 0.5019, 0.0948], ["Ga", 0.2415, 0.7462, 0.0922], ["Ga", 0.5157, 0.9964, 0.0899], ["Ga", 0.7442, 0.2384, 0.0943], ["Ga", 0.4969, 0.5144, 0.0963], ["Ga", 0.7413, 0.75, 0.0915], ["As", 0.1203, 0.3694, 0.0485], ["Sb", 0.3786, 0.1258, 0.0418], ["As", 0.1308, 0.882, 0.0476], ["Sb", 0.3762, 0.6301, 0.0415], ["As", 0.6164, 0.3775, 0.0603], ["Sb", 0.8614, 0.1152, 0.0395], ["As", 0.621, 0.8596, 0.0409], ["Sb", 0.9026, 0.6431, 0.0487], ["Ga", 0.9559, 0.292, 0.0055], ["Ga", 0.2824, 0.9562, 0.9994], ["Ga", 0.0033, 0.7927, 0.9948], ["Ga", 0.2611, 0.4691, 0.0022], ["Ga", 0.4884, 0.3003, 0.0075], ["Ga", 0.7624, 0.9455, 0.9919], ["Ga", 0.499, 0.7481, 0.9797], ["Ga", 0.7614, 0.4886, 0.0284], ["O", 0.8228, 0.4234, 0.8305], ["Ta", 0.5076, 0.0043, 0.6518], ["Ta", 0.0272, 0.9929, 0.6896], ["Ta", 0.5659, 0.168, 0.5381], ["O", 0.1845, 0.9946, 0.7914], ["O", 0.6461, 0.6762, 0.6027], ["O", 0.8383, 0.3916, 0.9893], ["Ta", 0.5227, 0.9397, 0.7685], ["Ta", 0.5908, 0.6297, 0.5417], ["O", 0.0349, 0.2867, 0.9543], ["O", 0.4898, 0.5984, 0.6676], ["O", 0.1769, 0.2574, 0.7859], ["O", 0.3877, 0.3519, 0.8019], ["O", 0.2787, 0.3665, 0.7242], ["Ta", 0.6883, 0.7537, 0.8881], ["Ta", 0.3719, 0.2561, 0.691], ["Ta", 0.8946, 0.4995, 0.701], ["O", 0.4106, 0.3839, 0.6557], ["O", 0.6275, 0.9793, 0.8118], ["Ta", 0.404, 0.887, 0.5449], ["O", 0.5513, 0.7653, 0.8594], ["O", 0.1784, 0.6466, 0.7407], ["Ta", 0.6672, 0.2966, 0.7376], ["O", 0.7113, 0.7468, 0.5303], ["O", 0.8646, 0.4102, 0.5684], ["O", 0.7812, 0.335, 0.9063], ["O", 0.4237, 0.2363, 0.5241], ["O", 0.9362, 0.9516, 0.8324], ["Ta", 0.6448, 0.5908, 0.6508], ["Ta", 0.8644, 0.5711, 0.8162], ["O", 0.0645, 0.792, 0.796], ["O", 0.619, 0.7759, 0.9399], ["O", 0.011, 0.848, 0.5562], ["Ta", 0.4161, 0.6996, 0.8381], ["O", 0.414, 0.1023, 0.9258], ["O", 0.4535, 0.8188, 0.7908], ["Ta", 0.065, 0.4126, 0.9233], ["O", 0.8133, 0.147, 0.852], ["O", 0.8115, 0.0374, 0.772], ["O", 0.1803, 0.4868, 0.9516], ["O", 0.4666, 0.9543, 0.7051], ["O", 0.0533, 0.4568, 0.5116], ["O", 0.2644, 0.732, 0.8179], ["O", 0.0131, 0.5988, 0.834], ["Ta", 0.1428, 0.6512, 0.7985], ["O", 0.1281, 0.0489, 0.8702], ["O", 0.5106, 0.2605, 0.7204], ["Ta", 0.783, 0.0729, 0.6117], ["O", 0.1458, 0.7645, 0.6253], ["O", 0.5461, 0.3159, 0.576], ["O", 0.2928, 0.4185, 0.5867], ["O", 0.6645, 0.4445, 0.6328], ["O", 0.7106, 0.1542, 0.7131], ["Ta", 0.1401, 0.7024, 0.6858], ["O", 0.7025, 0.5615, 0.9816], ["Ta", 0.5726, 0.1259, 0.9302], ["O", 0.5978, 0.4391, 0.9266], ["O", 0.7881, 0.3826, 0.7137], ["O", 0.1302, 0.748, 0.9599], ["O", 0.3634, 0.8395, 0.9676], ["O", 0.4305, 0.1427, 0.65], ["Ta", 0.0866, 0.9191, 0.8345], ["O", 0.8989, 0.1127, 0.5746], ["O", 0.0636, 0.2812, 0.5778], ["O", 0.146, 0.6778, 0.4969], ["Ta", 0.7679, 0.4798, 0.9377], ["O", 0.4533, 0.9163, 0.6083], ["O", 0.259, 0.9303, 0.5682], ["O", 0.7569, 0.6088, 0.9021], ["O", 0.3232, 0.7034, 0.8925], ["O", 0.2937, 0.1499, 0.73], ["O", 0.7033, 0.2516, 0.7903], ["Ta", 0.7695, 0.0036, 0.7157], ["O", 0.3333, 0.8523, 0.4948], ["O", 0.6689, 0.0156, 0.9507], ["O", 0.1069, 0.352, 0.8701], ["O", 0.6252, 0.129, 0.4821], ["O", 0.0041, 0.6378, 0.6868], ["O", 0.8649, 0.8546, 0.4947], ["Ta", 0.0017, 0.1787, 0.5327], ["O", 0.6229, 0.0851, 0.5847], ["O", 0.6145, 0.186, 0.8789], ["O", 0.6694, 0.9968, 0.6575], ["O", 0.9211, 0.6347, 0.5329], ["Ta", 0.2457, 0.3581, 0.838], ["O", 0.063, 0.1233, 0.7187], ["O", 0.1244, 0.8632, 0.6992], ["O", 0.7568, 0.8927, 0.875], ["O", 0.2149, 0.9795, 0.9443], ["O", 0.0382, 0.0389, 0.5093], ["O", 0.3333, 0.3925, 0.8854], ["O", 0.0927, 0.5181, 0.5885], ["Ta", 0.1233, 0.8882, 0.5926], ["O", 0.8841, 0.8671, 0.9719], ["Ta", 0.2368, 0.8068, 0.9235], ["Ta", 0.8545, 0.7933, 0.5569], ["Ta", 0.142, 0.2835, 0.7192], ["Ta", 0.7173, 0.3605, 0.5825], ["O", 0.9089, 0.9131, 0.7153], ["Ta", 0.2771, 0.1195, 0.7888], ["Ta", 0.94, 0.546, 0.5855], ["O", 0.7626, 0.684, 0.8287], ["O", 0.6993, 0.2671, 0.5295], ["O", 0.8948, 0.5664, 0.7586], ["O", 0.6599, 0.9028, 0.7349], ["O", 0.491, 0.4967, 0.5104], ["O", 0.297, 0.1771, 0.8476], ["O", 0.4639, 0.5396, 0.5845], ["O", 0.7596, 0.6068, 0.6901], ["O", 0.1201, 0.8253, 0.8806], ["O", 0.0257, 0.3937, 0.7128], ["Ta", 0.2772, 0.0562, 0.894], ["O", 0.0757, 0.9979, 0.6309], ["O", 0.4429, 0.6031, 0.7905], ["Ta", 0.7295, 0.2931, 0.8532], ["O", 0.9029, 0.4889, 0.6422], ["O", 0.4266, 0.0606, 0.786], ["O", 0.595, 0.4384, 0.7597], ["O", 0.6012, 0.3884, 0.8449], ["O", 0.9009, 0.2473, 0.4987], ["O", 0.4672, 0.5527, 0.8634], ["O", 0.798, 0.9182, 0.5872], ["O", 0.4712, 0.7451, 0.5486], ["Ta", 0.5006, 0.4578, 0.8064], ["Ta", 0.4172, 0.3938, 0.5465], ["O", 0.6795, 0.5033, 0.5521], ["O", 0.3276, 0.9253, 0.8733], ["O", 0.8754, 0.0569, 0.6624], ["O", 0.5866, 0.2382, 0.9687], ["O", 0.1471, 0.2447, 0.5104], ["O", 0.2113, 0.5014, 0.8159], ["O", 0.7527, 0.2348, 0.6178], ["O", 0.4907, 0.0082, 0.5217], ["O", 0.4527, 0.6139, 0.9494], ["Ta", 0.4514, 0.4802, 0.9221], ["Ta", 0.7829, 0.0063, 0.8301], ["O", 0.8819, 0.6942, 0.6043], ["Ta", 0.3751, 0.5234, 0.6352], ["O", 0.3922, 0.3945, 0.9742], ["O", 0.936, 0.5003, 0.9252], ["O", 0.6143, 0.6406, 0.4792], ["Ta", 0.1493, 0.3907, 0.5496], ["O", 0.2529, 0.6001, 0.6595], ["O", 0.2039, 0.2463, 0.6672], ["O", 0.286, 0.3979, 0.5079]]}, "definitions": "The barrier for holes is the channel's valence edge less the insulator's, and that for electrons is the insulator's conduction edge less the channel's. By our own rule, the glass's valence edge passes over one filled level for every 20 anions, which in oxides usually puts it 0.2 to 0.7 eV under the highest, and with nitrogen can put it further. Its conduction edge passes over up to as many empty levels that are spread over fewer than ten atoms.", "run_times": ["r²SCAN and HSE06 on the channel's crystal in our DFT code (8 atoms): 91 s on 16 vCPUs (AMD EPYC).", "melt, quench and vibrations of the glass with PET-MAD, 6 runs (98 atoms): 900 to 1,981 s each on 4 vCPUs (AMD EPYC, Intel Xeon).", "r²SCAN relaxation of the glass in our DFT code, 6 runs (98 atoms): 135 to 507 s each on 16 vCPUs (AMD EPYC, Intel Xeon).", "levels of the glass in our DFT code, once with HSE06 and twice with dielectric-dependent PBE0, 6 runs (98 atoms): 205 to 414 s each on 16 vCPUs (AMD EPYC).", "melt and quench of the insulator on the channel with PET-MAD, 10 runs (233 atoms): 555 to 1,375 s each on 16 vCPUs (AMD EPYC, Intel Xeon).", "r²SCAN relaxation of the stack in our DFT code, 10 runs (233 atoms): 242 to 580 s each on 16 vCPUs (AMD EPYC, Intel Xeon)."]}